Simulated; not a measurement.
{"formula": "Sb4Te3Se3", "space_group": "Cm", "property": "electronic permittivity and Born charges", "method": {"name": "HSE06 perturbation theory, with the ions held, on the structure from r²SCAN+rVV10", "program": "dft", "known_error": "In our tests of HSE06 on 19 crystals without moments, the electronic permittivity was typically 2% from the measured one, and at worst 35% too low."}, "notes": ["The structure's stability wasn't tested in HSE06.", "The remaining notes are on the crystal's structure and ground state.", "Without spin–orbit coupling, a narrow gap in r²SCAN+rVV10 of a compound of Sb, Te, Hg or Tl can be too wide as well as too narrow.", "With spin–orbit coupling a gap in r²SCAN+rVV10 is usually too narrow, so it needn't be nearer the real one than the gap without."], "caution": "Some of these results are doubtful; see the notes after them.", "values": {"electronic_permittivity": null, "refractive_index": null, "principal_refractive_indices": null, "birefringence": null, "reflectance_below_the_gap": null, "electronic_polarisability_Å3_per_formula_unit": null, "electronic_permittivity_tensor": null, "born_charges_e": null}, "structure": {"cell": {"a": 20.249, "b": 4.159, "c": 7.199, "beta": 96.97}, "sites": [["Sb", "2a", 0, 0, 0], ["Sb", "2a", 0.18, 0, 0.3885], ["Sb", "2a", 0.4971, 0, 0.4998], ["Sb", "2a", 0.6774, 0, 0.8991], ["Te", "2a", 0.4119, 0, 0.807], ["Te", "2a", 0.7654, 0, 0.5897], ["Te", "2a", 0.9111, 0, 0.3008], ["Se", "2a", 0.0897, 0, 0.6987], ["Se", "2a", 0.253, 0, 0.088], ["Se", "2a", 0.5885, 0, 0.1969]], "relaxed_in": "r²SCAN+rVV10", "starting_structure": "a calculated one from the Materials Project"}, "ground_state": {"method": "r²SCAN+rVV10", "program": "dft", "energy_above_hull_meV_per_atom": 3, "magnetic_order": "none"}, "notes_on_the_results": {"notes": ["The numbers that follow are only as calculated, and are too unsure to count as results. The response to a field didn't converge with the k-points of our usual mesh, and no finer one was run.", "Electronic permittivity ε∞, with the ions held: 25.83 along b, and from 13.99 to 25.98 in the plane of a and c, with a mean of 21.93. Well below the gap and above the vibrations, the mean gives a refractive index of 4.683, and the birefringence is 1.357. Light that passes straight through the layers has indices of 5.082 and 5.093, which differ by 0.011.", "Born charges in e, as means over directions, with their range over an element's sites: Sb +5.65 to +6.79, Te −3.60 to −2.80, Se −6.27 to −4.09.", "Where the gap without exact exchange is narrow or closed, as it is here, HSE06's electronic permittivity can be far off.", "Spin–orbit coupling closes the gap in r²SCAN+rVV10, so these values, which leave it out, may be far off."]}, "run_times": {"this_property": ["HSE06 single point (10 atoms, 36 k-points): 39 s on 16 vCPUs (AMD EPYC).", "HSE06 DFPT permittivity and Born charges with their ground state (10 atoms, 36 k-points): 22 min on 32 vCPUs (AMD EPYC).", "Together these used 12 vCPU-hours."]}}